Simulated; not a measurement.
{"formula": "GdFe4P12", "space_group": "Im-3", "property": "optical response and colour of a metal", "method": {"name": "r²SCAN", "program": "dft", "known_error": "In our tests on 21 metals, its reflectance near 633 nm missed the measured one by 4 percentage points in the median, but by 19 to 28 in copper, TiN and AuAl₂, and in an earlier test by 38 in VN."}, "notes": ["The spectrum is that of independent particles, without local fields or spin–orbit coupling. The free electrons' damping isn't calculated, but taken as 0.1 eV. The transitions between bands are smeared by 0.1 eV, and their lifetimes, which would smooth peaks and dips, are left out.", "A reflectance is a flat surface's at normal incidence, and the colour is that of its mirror reflection in daylight. They and ε are means over polarisations. The film is free-standing and has that mean ε, and the sunlight is AM1.5G. The sphere is far smaller than the wavelength, and a value for a range is a mean over photon energy.", "These are the figures of the magnetic order that is given, and can change much with that order. The plasma energy and colour can be far off if the moments are false. r²SCAN misplaces the f levels of Gd, so the transitions from or to them are unreliable.", "The lowest plasmon is taken as the first energy at which ε₁ rises through zero with an ε₂ under 2, or under 5 if that zero is sharp. The strongest peak of energy loss can lie far higher. Over 8 eV ε₁ often grazes zero, so the plasmon can be many eV wide, and another zero could have counted. Its energy hasn't been tested against measurement.", "The remaining notes are on the crystal's structure and ground state.", "r²SCAN puts the magnetic metals Cr, Fe and Co too low in energy beside many of their compounds, so one that has been made can seem unstable, most of all where that element is among its competing phases.", "r²SCAN can choose the wrong magnetic order in a metal."], "structure": {"cell": {"a": 7.765}, "sites": [["Gd", "2a", 0, 0, 0], ["Fe", "8c", 0.25, 0.25, 0.25], ["P", "24g", 0, 0.1501, 0.3522]], "relaxed_in": "r²SCAN", "starting_structure": "a measured one from the Crystallography Open Database"}, "values": {"unscreened_plasma_energy_of_free_electrons_eV": 1.45, "lowest_plasmon_eV": 21.37, "interband_onset_eV": null, "reflectance_percent": {"450 nm": 45, "550 nm": 47, "633 nm": 45, "650 nm": 45}, "permittivity_at_633_nm": {"ε1": 23, "ε2": 10}, "interband_ε2": {"0.5 eV": 14, "0.75 eV": 5.4, "1 eV": 3.2, "1.25 eV": 1.7, "1.5 eV": 6.5, "2 eV": 11, "3 eV": 17, "5 eV": 20}, "colour_CIELAB": {"L*": 74, "a*": -1, "b*": 1, "C*": 2}, "sunlight_absorbed_by_an_opaque_piece_percent": 57, "daylight_through_a_10_nm_film_percent": 24, "absorption_of_a_small_sphere_in_water_um2_per_um3": {"400 to 700 nm": 4.9, "700 to 1350 nm": 1.2}, "mean_interband_ε2_from_800_to_2500_nm": 5.0}, "ground_state": {"method": "r²SCAN", "program": "dft", "energy_above_hull_meV_per_atom": 16, "magnetic_order": "ferromagnetic"}, "notes_on_the_results": {"notes": ["The mean ε₁ first rises through zero at 0.28 eV, but with an ε₂ of 27 that is too damped to count as a plasmon. The lowest zero that is sharp, or has little loss, is the plasmon at 21.37 eV.", "Up to 8 eV, the mean ε₂ of the transitions between bands has a local peak of 25 at 4.2 eV. It is already over 1 at 0.3 eV, the lowest energy that is looked at, so no onset is given. A clear window, in which it stays under 1 just above the plasmon, is looked for only where the plasmon lies under 5 eV.", "Between 0.5 and 5 eV, a small sphere of it in water absorbs with its most prominent peak at 0.63 eV, where its cross-section for each volume is 2.7 μm² per μm³ and ε is 8.7 + 10i. By 5 eV that cross-section has risen further, to 27. The sphere's plasmon needs ε₁ near −3.5 and a small ε₂."]}, "run_times": {"this_property": ["r²SCAN single point with independent-particle optics (17 atoms, 8×8×8 k-mesh, 105 empty bands, spin-polarised): 7.8 min on 16 vCPUs (AMD EPYC)."]}}